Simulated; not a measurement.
{"formula": "AgHg2GaS4", "space_group": "I-42m", "property": "point defect", "of": {"defect": "La on Hg's site"}, "method": {"name": "HSE06 supercell at one k-point, with the atoms held where r²SCAN left them after a search in PBEsol, and corrected for its size", "program": "VASP 6.6.1, with our DFT code for the band gap and the permittivities, and pydefect 0.10.1 for the correction", "known_error": "Twenty donors' levels were 0.13 eV from measured ones on average, but the eight deeper than 0.1 eV were 0.3 off and the worst 1.2."}, "notes": ["Charges from +1 to −1 were calculated, in a supercell of 48 atoms whose images lie 10.8 Å apart. There, at one mean-value k-point, away from Γ, VASP relaxed eight defect structures with PBEsol, and then, with r²SCAN, the best at each charge that the defect held. A relaxation stops, often at its first step in the second functional, once it is predicted to gain under 4 meV more in the first or 8 meV in the second, and that gain is counted. One that runs out of steps may have up to 50 meV left. The size correction (after Kumagai and Oba) uses a static permittivity of 13.5 to 19.1 by axis, from our DFT code's perturbation theory with r²SCAN. That functional gives this crystal a direct gap of only 0.53 eV, so the permittivity is a rough one, from a coarse k-mesh that avoids the points of high symmetry.", "Only the nearest neighbours are listed, so longer bonds may be left out.", "A shallow level's depth isn't the hybrid's own, since the model takes its mass and permittivity from the study in r²SCAN.", "The remaining notes are on the crystal's structure and ground state.", "r²SCAN puts Cu's and Ag's filled d levels too high, so such a compound's gap is typically 0.6 to 1.1 eV too narrow, and can close."], "caution": "Some of these results are doubtful; see the notes after them.", "structure": {"cell": {"a": 5.841, "c": 11.124}, "sites": [["Ag", "2a", 0, 0, 0], ["Hg", "4d", 0, 0.5, 0.25], ["Ga", "2b", 0, 0, 0.5], ["S", "8i", 0.2304, 0.2304, 0.3856]], "relaxed_in": "r²SCAN", "starting_structure": "a calculated one, made by putting other elements into a structure from the Materials Project or the Crystallography Open Database and relaxing it with the learned potential PET-OMat"}, "values": {"host_band_gap_eV": 1.19, "stable_charges": [1, 0], "transition_levels": [{"charges": "+1/0", "above_valence_band_eV": 1.19, "below_conduction_band_eV": 0.0, "kind": "shallow donor"}]}, "ground_state": {"method": "r²SCAN", "program": "our DFT code", "energy_above_hull_meV_per_atom": 18, "magnetic_order": "none"}, "notes_on_the_results": {"notes": ["VASP then ran HSE06 on two of the defect's structures and on the perfect cell, with the atoms held. Those are the states that were stable in r²SCAN or might become so, with any other spin that lay lowest in PBEsol but that neither of the two could hold, and the hybrid hasn't tested any other charge. The valence-band top is the perfect cell's highest level, moved by r²SCAN's step from its k-point to the true top, and the gap of 1.2 eV is HSE06's by our DFT code. These values leave out spin–orbit coupling, which hardly changes the ground state's gap.", "As the Fermi level rises through the gap, the defect's charge goes from +1 to 0. (+1/0) is shallow: no deeper state of its electron was found, and a hydrogen-like model with a calculated band mass of 0.11 free-electron masses binds it by under 0.01 eV. No negative state was found to be stable in the gap.", "Counting from the valence-band top, the study from r²SCAN's energies, in the same gap, has (+1/0) shallow, under 0.01 eV from the conduction-band bottom by a hydrogen-like model.", "At a charge of +1, it has 4 S at 2.75 Å, where Hg had 4 S at 2.56 Å.", "In HSE06 some of the charge is in a band at a charge of 0, so that state is left out.", "Where La has a partly filled d or f shell, its levels are less sure, since its structures and spins come from semilocal functionals, and a hybrid too can misplace such a shell. At a charge of −1 the extra electrons spread widely from each of the search's usual starting structures that settled in PBEsol, whose conduction band lies too low. So three distorted starting structures were relaxed again at a k-point where that band lies 0.64 eV higher. None gave a settled structure with those electrons localised in the gap. A DX centre isn't ruled out.", "These further numbers aren't settled. A state at a charge of 0 isn't counted, since some of the charge is in a band. If it is counted, then by HSE06's own states, at +1 and 0, (+1/0) lies 0.93 eV inside the conduction band. The energy of so spread an electron depends on the cell. At its one k-point, the perfect crystal's lowest empty level lies 1.10 eV above the conduction-band bottom, and the electron gains up to 0.11 eV by exchange with itself."]}, "run_times": {"this_property": ["Our DFT code, HSE06 single point with band energies (8 atoms, 75 k-points, bands at 1 k-point): 32 s on 16 vCPUs (AMD EPYC).", "Our DFT code, r²SCAN single point with band energies (8 atoms, 5×5×5 k-mesh, bands at 4 k-points): 8 s on 4 vCPUs (AMD EPYC).", "Our DFT code, r²SCAN DFPT permittivity and Born charges with their ground state (8 atoms, 75 k-points): 8.0 min on 4 vCPUs (AMD EPYC).", "Our DFT code, r²SCAN DFPT Γ-point phonons with their ground state (8 atoms, 75 k-points): 7.8 min on 16 vCPUs (AMD EPYC).", "pydefect, finite-size charge corrections, 8 runs: 2 to 3 s each on 4 vCPUs, summing to 17 s.", "Its runs, timed or not, include those on the perfect crystal, and the semilocal search for the defect's structures."]}}